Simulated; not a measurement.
{"series": "Core levels after a step on several surfaces: first Hf(NEtMe)₄ binds at X–H and loses NEtMe as HNEtMe; and in this step the grafted group loses NEtMe as HNEtMe to another X–H", "what_changes": "the surface", "about": "These values are gathered from the members' own records, and the series may have further members that aren't given here. A pair of members is compared in the methods that have both. The methods disagree on it if two put it in opposite orders, each by more than any stated margin, and it's otherwise too close to tell if one is within that margin. Signs are counted likewise. A percentage is null where the mean size is within the margin. Agreement between methods doesn't show that they're right.", "quantities": [{"quantity": "Hf 4f7/2 binding energy from the clean face's vacuum level, in eV", "methods_and_checks": ["Plane-wave PAW DFT in VASP 6.6.1, as the difference of total energies with and without a core hole, corrected on a surface for the hole's periodic images. Each functional takes the same structure, which r²SCAN+rVV10 in our DFT code relaxed, mostly from a learned potential's proposal. Each element's binding energies are tied to one measured line, so the functionals' agreement on their size shows little, and it's their changes between members that test them. The runs have a frozen core, and on our test molecules r²SCAN's 2p shifts of Al, Si, P and S were on average 6 to 7% larger than all-electron PySCF's, by up to 0.6 eV, and some metals' were off by as large a share or more. A small shift whose initial- and final-state parts nearly cancel can be off by a larger one. A member with unlike atoms of an element gives the sort that its note names. Unless the quantity names an element, that atom can be of another element from one member to the next, as the one that binds comes first. Outside metals each face has its own zero, its vacuum level, so a change of binding energy between faces includes that of their potentials, and spectra wouldn't show it as it stands. Members can differ in their site and coverage, and their own records have the known errors."], "members": [{"member": "Si(100)-(2×1), with one OH and one H on each dimer, and every OH on the same side of the row", "note": "4f7/2 of Hf in C6H16HfN2, bonded to 2 N, and to 2 O of the surface; its own record has a doubt; its sort is unchecked against measurements. Its energy was slow to settle, probably as electrons drifted into a level that the hole pulls down, so every functional's value may include some or all of that transfer.", "HSE06": 20.26, "PBEsol": 19.94}, {"member": "amorphous HfO₂ with 6.7 OH per nm²", "note": "4f7/2 of Hf in C6H16HfN2, bonded to 2 N, and to 3 O of the surface; its own record has a doubt; its sort is unchecked against measurements", "r²SCAN": 20.18, "HSE06": 20.18, "PBEsol": 19.83}, {"member": "amorphous InGaZnO₄ with 6.9 OH per nm²", "note": "4f7/2 of Hf in C6H16HfN2, bonded to 2 N, and to 3 O of the surface; its own record has a doubt; its sort is unchecked against measurements", "r²SCAN": 20.68, "HSE06": 20.71, "PBEsol": 20.31}, {"member": "amorphous SiO₂ with 4.1 OH per nm²", "note": "4f7/2 of Hf in C6H16HfN2, bonded to 2 N, and to 2 O of the surface; its sort is unchecked against measurements", "r²SCAN": 21.52, "HSE06": 21.53, "PBEsol": 21.21}, {"member": "amorphous Ta₂O₅ with 4.7 OH per nm²", "note": "4f7/2 of Hf in C6H16HfN2, bonded to 2 N, and to 3 O of the surface; its sort is unchecked against measurements", "r²SCAN": 20.41, "HSE06": 20.42, "PBEsol": 20.09}, {"member": "hydroxylated hexagonal La₂O₃(0001), with 10.0 OH per nm²", "note": "4f7/2 of Hf in C6H16HfN2, bonded to 2 N, and to 3 O of the surface; its own record has a doubt; its sort is unchecked against measurements. Its energy was slow to settle, as La₂O₃'s is without a hole too.", "r²SCAN": 18.49, "HSE06": 18.45, "PBEsol": 18.2}, {"member": "hydroxylated monoclinic HfO₂(-111), with 2.3 terminal OH and 2.3 bridging OH per nm²", "note": "4f7/2 of Hf in C6H16HfN2, bonded to 2 N, and to 3 O of the surface; its sort is unchecked against measurements", "r²SCAN": 20.57, "HSE06": 20.55, "PBEsol": 20.26}, {"member": "hydroxylated monoclinic HfO₂(001), with 7.6 bridging OH per nm²", "note": "4f7/2 of Hf in C6H16HfN2, bonded to 2 N, and to 3 O of the surface; its sort is unchecked against measurements", "r²SCAN": 20.85, "HSE06": 20.85, "PBEsol": 20.52}, {"member": "hydroxylated monoclinic ZrO₂(-111), with 4.5 bridging OH per nm²", "note": "4f7/2 of Hf in C6H16HfN2, bonded to 2 N, and to 4 O of the surface; its own record has a doubt; its sort is unchecked against measurements", "r²SCAN": 19.92, "HSE06": 19.88, "PBEsol": 19.66}, {"member": "hydroxylated monoclinic ZrO₂(001), with 7.5 bridging OH per nm²", "note": "4f7/2 of Hf in C6H16HfN2, bonded to 2 N, and to 3 O of the surface; its sort is unchecked against measurements", "r²SCAN": 20.67, "HSE06": 20.68, "PBEsol": 20.35}, {"member": "hydroxylated α-Al₂O₃(0001), with 15.3 bridging OH per nm²", "note": "4f7/2 of Hf in C6H16HfN2, bonded to 2 N, and to 3 O of the surface; its sort is unchecked against measurements", "r²SCAN": 19.74, "HSE06": 19.72, "PBEsol": 19.42}, {"member": "α-cristobalite SiO₂(101) with 4.9 single silanols per nm²", "note": "4f7/2 of Hf in C6H16HfN2, bonded to 2 N, and to 2 O of the surface; its sort is unchecked against measurements", "r²SCAN": 21.77, "HSE06": 21.78, "PBEsol": 21.46}, {"member": "β-Si₃N₄(0001) with 6.0 NH₂ and 6.0 NH per nm²", "note": "4f7/2 of Hf in C6H16HfN2, bonded to 2 N, and to 3 N of the surface; its sort is unchecked against measurements", "r²SCAN": 19.23, "HSE06": 19.19, "PBEsol": 18.93}]}, {"quantity": "N 1s binding energy from the clean face's vacuum level, in eV", "methods_and_checks": ["Plane-wave PAW DFT in VASP 6.6.1, as the difference of total energies with and without a core hole, corrected on a surface for the hole's periodic images. Each functional takes the same structure, which r²SCAN+rVV10 in our DFT code relaxed, mostly from a learned potential's proposal. Each element's binding energies are tied to one measured line, so the functionals' agreement on their size shows little, and it's their changes between members that test them. The runs have a frozen core, and on our test molecules r²SCAN's 2p shifts of Al, Si, P and S were on average 6 to 7% larger than all-electron PySCF's, by up to 0.6 eV, and some metals' were off by as large a share or more. A small shift whose initial- and final-state parts nearly cancel can be off by a larger one. A member with unlike atoms of an element gives the sort that its note names. Unless the quantity names an element, that atom can be of another element from one member to the next, as the one that binds comes first. Outside metals each face has its own zero, its vacuum level, so a change of binding energy between faces includes that of their potentials, and spectra wouldn't show it as it stands. Members can differ in their site and coverage, and their own records have the known errors."], "members": [{"member": "Si(100)-(2×1), with one OH and one H on each dimer, and every OH on the same side of the row", "note": "1s of N in C6H16HfN2, bonded to 2 C and Hf; its sort is unchecked against measurements", "r²SCAN": 402.3, "HSE06": 402.37, "PBEsol": 402.45}, {"member": "amorphous HfO₂ with 6.7 OH per nm²", "note": "1s of N in C6H16HfN2, bonded to 2 C and Hf; its own record has a doubt; its sort is unchecked against measurements", "r²SCAN": 401.81, "HSE06": 401.85, "PBEsol": 401.96}, {"member": "amorphous InGaZnO₄ with 6.9 OH per nm²", "note": "1s of N in C6H16HfN2, bonded to 2 C and Hf, and to Ga of the surface; its own record has a doubt; its sort is unchecked against measurements", "r²SCAN": 403.81, "HSE06": 403.98, "PBEsol": 403.89}, {"member": "amorphous SiO₂ with 4.1 OH per nm²", "note": "1s of N in C6H16HfN2, bonded to 2 C and Hf; its sort is unchecked against measurements", "r²SCAN": 403.24, "HSE06": 403.29, "PBEsol": 403.4}, {"member": "amorphous Ta₂O₅ with 4.7 OH per nm²", "note": "1s of N in C6H16HfN2, bonded to 2 C and Hf; its sort is unchecked against measurements", "r²SCAN": 402.43, "HSE06": 402.46, "PBEsol": 402.58}, {"member": "hydroxylated hexagonal La₂O₃(0001), with 10.0 OH per nm²", "note": "1s of N in C6H16HfN2, bonded to 2 C and Hf; its own record has a doubt; its sort is unchecked against measurements. Its energy was slow to settle, as La₂O₃'s is without a hole too.", "r²SCAN": 400.97, "HSE06": 401.02, "PBEsol": 401.09}, {"member": "hydroxylated monoclinic HfO₂(-111), with 2.3 terminal OH and 2.3 bridging OH per nm²", "note": "1s of N in C6H16HfN2, bonded to 2 C and Hf, and to Hf of the surface; its sort is unchecked against measurements", "r²SCAN": 402.52, "HSE06": 402.63, "PBEsol": 402.69}, {"member": "hydroxylated monoclinic HfO₂(001), with 7.6 bridging OH per nm²", "note": "1s of N in C6H16HfN2, bonded to 2 C and Hf, and to Hf of the surface; its sort is unchecked against measurements", "r²SCAN": 402.83, "HSE06": 402.97, "PBEsol": 402.97}, {"member": "hydroxylated monoclinic ZrO₂(-111), with 4.5 bridging OH per nm²", "note": "1s of N in C6H16HfN2, bonded to 2 C and Hf, and to Zr of the surface; its own record has a doubt; its sort is unchecked against measurements", "r²SCAN": 402.45, "HSE06": 402.53, "PBEsol": 402.64}, {"member": "hydroxylated monoclinic ZrO₂(001), with 7.5 bridging OH per nm²", "note": "1s of N in C6H16HfN2, bonded to 2 C and Hf, and to Zr of the surface; its sort is unchecked against measurements", "r²SCAN": 402.67, "HSE06": 402.8, "PBEsol": 402.81}, {"member": "hydroxylated α-Al₂O₃(0001), with 15.3 bridging OH per nm²", "note": "1s of N in C6H16HfN2, bonded to 2 C and Hf; its sort is unchecked against measurements", "r²SCAN": 401.51, "HSE06": 401.55, "PBEsol": 401.69}, {"member": "α-cristobalite SiO₂(101) with 4.9 single silanols per nm²", "note": "1s of N in C6H16HfN2, bonded to 2 C and Hf; its sort is unchecked against measurements", "r²SCAN": 403.38, "HSE06": 403.44, "PBEsol": 403.54}, {"member": "β-Si₃N₄(0001) with 6.0 NH₂ and 6.0 NH per nm²", "note": "1s of N in C6H16HfN2, bonded to 2 C and Hf; its sort is unchecked against measurements", "r²SCAN": 401.48, "HSE06": 401.49, "PBEsol": 401.65}], "agreement": {"margin": 0.1, "all methods": {"on_each_member's_sign": {"agree": 13, "disagree": 0}, "on_each_pair's_order": {"agree": 73, "disagree": 0, "too_close_to_tell": 5}}, "HSE06 against r²SCAN": {"on_each_member's_sign": {"agree": 13, "disagree": 0}, "on_each_pair's_order": {"agree": 73, "disagree": 0, "too_close_to_tell": 5}, "mean_difference": 0.0754, "mean_absolute_difference_as_percent_of_the_mean_size": 0.0, "mean_absolute_difference_in_changes_between_members_as_percent_of_their_mean_size": 5.8}, "PBEsol against r²SCAN": {"on_each_member's_sign": {"agree": 13, "disagree": 0}, "on_each_pair's_order": {"agree": 74, "disagree": 0, "too_close_to_tell": 4}, "mean_difference": 0.151, "mean_absolute_difference_as_percent_of_the_mean_size": 0.0, "mean_absolute_difference_in_changes_between_members_as_percent_of_their_mean_size": 3.2}}}, {"quantity": "C 1s binding energy from the clean face's vacuum level, in eV", "methods_and_checks": ["Plane-wave PAW DFT in VASP 6.6.1, as the difference of total energies with and without a core hole, corrected on a surface for the hole's periodic images. Each functional takes the same structure, which r²SCAN+rVV10 in our DFT code relaxed, mostly from a learned potential's proposal. Each element's binding energies are tied to one measured line, so the functionals' agreement on their size shows little, and it's their changes between members that test them. The runs have a frozen core, and on our test molecules r²SCAN's 2p shifts of Al, Si, P and S were on average 6 to 7% larger than all-electron PySCF's, by up to 0.6 eV, and some metals' were off by as large a share or more. A small shift whose initial- and final-state parts nearly cancel can be off by a larger one. A member with unlike atoms of an element gives the sort that its note names. Unless the quantity names an element, that atom can be of another element from one member to the next, as the one that binds comes first. Outside metals each face has its own zero, its vacuum level, so a change of binding energy between faces includes that of their potentials, and spectra wouldn't show it as it stands. Members can differ in their site and coverage, and their own records have the known errors."], "members": [{"member": "Si(100)-(2×1), with one OH and one H on each dimer, and every OH on the same side of the row", "note": "1s of C in C6H16HfN2, bonded to 2 H, N and C; its sort is unchecked against measurements", "r²SCAN": 290.29, "HSE06": 290.34, "PBEsol": 290.28}, {"member": "amorphous HfO₂ with 6.7 OH per nm²", "note": "1s of C in C6H16HfN2, bonded to 3 H and N; its own record has a doubt; its sort is unchecked against measurements", "r²SCAN": 289.86, "HSE06": 289.88, "PBEsol": 289.82}, {"member": "amorphous InGaZnO₄ with 6.9 OH per nm²", "note": "1s of C in C6H16HfN2, bonded to 2 H, N and C; its own record has a doubt; its sort is unchecked against measurements", "r²SCAN": 290.6, "HSE06": 290.7, "PBEsol": 290.5}, {"member": "amorphous SiO₂ with 4.1 OH per nm²", "note": "1s of C in C6H16HfN2, bonded to 2 H, N and C; its sort is unchecked against measurements", "r²SCAN": 291.02, "HSE06": 291.07, "PBEsol": 291.01}, {"member": "amorphous Ta₂O₅ with 4.7 OH per nm²", "note": "1s of C in C6H16HfN2, bonded to 2 H, N and C; its sort is unchecked against measurements", "r²SCAN": 290.37, "HSE06": 290.41, "PBEsol": 290.37}, {"member": "hydroxylated hexagonal La₂O₃(0001), with 10.0 OH per nm²", "note": "1s of C in C6H16HfN2, bonded to 3 H and N; its own record has a doubt; its sort is unchecked against measurements. Its energy was slow to settle, as La₂O₃'s is without a hole too.", "r²SCAN": 289.05, "HSE06": 289.09, "PBEsol": 288.97}, {"member": "hydroxylated monoclinic HfO₂(-111), with 2.3 terminal OH and 2.3 bridging OH per nm²", "note": "1s of C in C6H16HfN2, bonded to 3 H and N; the mean of 1 at 289.78 and 1 at 290.59 in r²SCAN; its sort is unchecked against measurements", "r²SCAN": 290.19, "HSE06": 290.22, "PBEsol": 290.15}, {"member": "hydroxylated monoclinic HfO₂(001), with 7.6 bridging OH per nm²", "note": "1s of C in C6H16HfN2, bonded to 3 H and N; its sort is unchecked against measurements", "r²SCAN": 290.43, "HSE06": 290.5, "PBEsol": 290.36}, {"member": "hydroxylated monoclinic ZrO₂(-111), with 4.5 bridging OH per nm²", "note": "1s of C in C6H16HfN2, bonded to 3 H and N; its own record has a doubt; its sort is unchecked against measurements", "r²SCAN": 289.99, "HSE06": 289.99, "PBEsol": 289.98}, {"member": "hydroxylated monoclinic ZrO₂(001), with 7.5 bridging OH per nm²", "note": "1s of C in C6H16HfN2, bonded to 3 H and N; its sort is unchecked against measurements", "r²SCAN": 290.68, "HSE06": 290.74, "PBEsol": 290.63}, {"member": "hydroxylated α-Al₂O₃(0001), with 15.3 bridging OH per nm²", "note": "1s of C in C6H16HfN2, bonded to 3 H and N; its sort is unchecked against measurements", "r²SCAN": 289.65, "HSE06": 289.68, "PBEsol": 289.62}, {"member": "α-cristobalite SiO₂(101) with 4.9 single silanols per nm²", "note": "1s of C in C6H16HfN2, bonded to 2 H, N and C; its sort is unchecked against measurements", "r²SCAN": 291.16, "HSE06": 291.2, "PBEsol": 291.16}, {"member": "β-Si₃N₄(0001) with 6.0 NH₂ and 6.0 NH per nm²", "note": "1s of C in C6H16HfN2, bonded to 2 H, N and C; its sort is unchecked against measurements", "r²SCAN": 289.4, "HSE06": 289.43, "PBEsol": 289.41}], "agreement": {"margin": 0.1, "all methods": {"on_each_member's_sign": {"agree": 13, "disagree": 0}, "on_each_pair's_order": {"agree": 73, "disagree": 0, "too_close_to_tell": 5}}, "HSE06 against r²SCAN": {"on_each_member's_sign": {"agree": 13, "disagree": 0}, "on_each_pair's_order": {"agree": 74, "disagree": 0, "too_close_to_tell": 4}, "mean_difference": 0.0431, "mean_absolute_difference_as_percent_of_the_mean_size": 0.0, "mean_absolute_difference_in_changes_between_members_as_percent_of_their_mean_size": 3.8}, "PBEsol against r²SCAN": {"on_each_member's_sign": {"agree": 13, "disagree": 0}, "on_each_pair's_order": {"agree": 73, "disagree": 0, "too_close_to_tell": 5}, "mean_difference": -0.0331, "mean_absolute_difference_as_percent_of_the_mean_size": 0.0, "mean_absolute_difference_in_changes_between_members_as_percent_of_their_mean_size": 5.5}}}, {"quantity": "shift from the substrate's own line, of a surface atom that the species has changed, in eV", "methods_and_checks": ["Plane-wave PAW DFT in VASP 6.6.1, as the difference of total energies with and without a core hole, corrected on a surface for the hole's periodic images. Each functional takes the same structure, which r²SCAN+rVV10 in our DFT code relaxed, mostly from a learned potential's proposal. Each element's binding energies are tied to one measured line, so the functionals' agreement on their size shows little, and it's their changes between members that test them. The runs have a frozen core, and on our test molecules r²SCAN's 2p shifts of Al, Si, P and S were on average 6 to 7% larger than all-electron PySCF's, by up to 0.6 eV, and some metals' were off by as large a share or more. A small shift whose initial- and final-state parts nearly cancel can be off by a larger one. A member with unlike atoms of an element gives the sort that its note names. Unless the quantity names an element, that atom can be of another element from one member to the next, as the one that binds comes first. Outside metals each face has its own zero, its vacuum level, so a change of binding energy between faces includes that of their potentials, and spectra wouldn't show it as it stands. Members can differ in their site and coverage, and their own records have the known errors."], "members": [{"member": "amorphous HfO₂ with 6.7 OH per nm²", "note": "1s of surface O bonded to H and Hf, and to Hf of the species; its own record has a doubt; its sort is unchecked against measurements", "r²SCAN": 1.88, "HSE06": 1.91, "PBEsol": 1.7}, {"member": "amorphous InGaZnO₄ with 6.9 OH per nm²", "note": "1s of surface O bonded to Ga, and to Hf of the species; its own record has a doubt; its sort is unchecked against measurements", "r²SCAN": -0.09, "HSE06": -0.09, "PBEsol": -0.07}, {"member": "amorphous SiO₂ with 4.1 OH per nm²", "note": "1s of surface O bonded to Si, and to Hf of the species; the mean of 1 at -1.41 and 1 at -1.06 in r²SCAN; its sort is unchecked against measurements", "r²SCAN": -1.24, "HSE06": -1.2, "PBEsol": -1.16}, {"member": "amorphous Ta₂O₅ with 4.7 OH per nm²", "note": "1s of surface O bonded to Ta, and to Hf of the species; its sort is unchecked against measurements", "r²SCAN": -0.54, "HSE06": -0.58, "PBEsol": -0.53}, {"member": "hydroxylated hexagonal La₂O₃(0001), with 10.0 OH per nm²", "note": "1s of surface O bonded to 2 La, and to Hf of the species; its own record has a doubt; its sort is unchecked against measurements. Its energy was slow to settle, as La₂O₃'s is without a hole too.", "r²SCAN": 0.44, "HSE06": 0.47, "PBEsol": 0.35}, {"member": "hydroxylated monoclinic HfO₂(-111), with 2.3 terminal OH and 2.3 bridging OH per nm²", "note": "4f7/2 of surface Hf bonded to 6 O, and to N of the species; its sort is unchecked against measurements", "r²SCAN": 0.01, "HSE06": 0.05, "PBEsol": -0.01}, {"member": "hydroxylated monoclinic HfO₂(001), with 7.6 bridging OH per nm²", "note": "4f7/2 of surface Hf bonded to 6 O, and to N of the species; its sort is unchecked against measurements", "r²SCAN": -0.06, "HSE06": -0.04, "PBEsol": -0.07}, {"member": "hydroxylated monoclinic ZrO₂(-111), with 4.5 bridging OH per nm²", "note": "1s of surface O bonded to Zr, and to Hf of the species; its own record has a doubt; its sort is unchecked against measurements", "r²SCAN": -1.1, "HSE06": -1.12, "PBEsol": -1.07}, {"member": "hydroxylated monoclinic ZrO₂(001), with 7.5 bridging OH per nm²", "note": "3d5/2 of surface Zr bonded to 6 O, and to N of the species; its sort is unchecked against measurements", "r²SCAN": -0.09, "HSE06": -0.07, "PBEsol": -0.09}, {"member": "hydroxylated α-Al₂O₃(0001), with 15.3 bridging OH per nm²", "note": "1s of surface O bonded to 2 Al, and to Hf of the species; its sort is unchecked against measurements", "r²SCAN": -0.14, "HSE06": -0.11, "PBEsol": -0.12}, {"member": "α-cristobalite SiO₂(101) with 4.9 single silanols per nm²", "note": "1s of surface O bonded to Si, and to Hf of the species; its sort is unchecked against measurements", "r²SCAN": -1.01, "HSE06": -0.99, "PBEsol": -0.94}, {"member": "β-Si₃N₄(0001) with 6.0 NH₂ and 6.0 NH per nm²", "note": "1s of surface N bonded to H and Si, and to Hf of the species; its sort is unchecked against measurements", "r²SCAN": 0.12, "HSE06": 0.13, "PBEsol": 0.12}], "agreement": {"margin": 0.1, "all methods": {"on_each_member's_sign": {"agree": 8, "disagree": 0, "too_close_to_tell": 4}, "on_each_pair's_order": {"agree": 54, "disagree": 0, "too_close_to_tell": 12}}, "HSE06 against r²SCAN": {"on_each_member's_sign": {"agree": 8, "disagree": 0, "too_close_to_tell": 4}, "on_each_pair's_order": {"agree": 54, "disagree": 0, "too_close_to_tell": 12}, "mean_difference": 0.015, "mean_absolute_difference_as_percent_of_the_mean_size": 4.5, "mean_absolute_difference_in_changes_between_members_as_percent_of_their_mean_size": 3.0}, "PBEsol against r²SCAN": {"on_each_member's_sign": {"agree": 8, "disagree": 0, "too_close_to_tell": 4}, "on_each_pair's_order": {"agree": 55, "disagree": 0, "too_close_to_tell": 11}, "mean_difference": -0.00583, "mean_absolute_difference_as_percent_of_the_mean_size": 7.9, "mean_absolute_difference_in_changes_between_members_as_percent_of_their_mean_size": 8.2}}}]}